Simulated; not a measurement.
{"formula": "GaRuSbO6", "space_group": "P4_2nm", "property": "effective masses", "method": {"name": "r²SCAN without spin–orbit coupling or phonons, as the bare bands' conductivity masses, averaged over each edge's carriers at 300 K", "program": "The DFT code and BoltzTraP2 26.3.1", "known_error": "We have no test on magnets or on bands as narrow as its electrons', whose masses depend strongly on the functional, and whose real carriers often hop as small polarons."}, "notes": ["A carrier's mass is the harmonic mean over directions.", "The distance to the next band is the least at one k-point, among the states within 0.1 eV of the edge.", "Spin–orbit coupling on its heavy atoms can change the masses markedly.", "The moments are held in their order, which a real crystal may have lost at 300 K. Another order, even of nearly the same energy, can halve or double a heavy mass.", "The remaining notes are on the crystal's structure and ground state.", "The magnetic orders were compared without spin–orbit coupling, which is strong on Ru, and can change which is lowest.", "r²SCAN can choose the wrong magnetic order, or give one to a crystal that really has none."], "caution": "Some of these results are doubtful; see the notes after them.", "values": {"electron_mass_mₑ": 4.0, "electron_masses_by_direction_mₑ": {"in the ab plane": 2.8, "along c": 32}, "electron_density_of_states_mass_mₑ": 9.2, "effective_density_of_conduction_states_at_300_K_per_cm3": 7e+20, "distance_to_the_next_conduction_band_of_its_spin_eV": 0.0, "hole_mass_mₑ": 2.3, "hole_masses_by_direction_mₑ": {"in the ab plane": 7.6, "along c": 0.94}, "hole_density_of_states_mass_mₑ": 5.7, "effective_density_of_valence_states_at_300_K_per_cm3": 3.4e+20, "distance_to_the_next_valence_band_of_its_spin_eV": 0.28}, "structure": {"cell": {"a": 4.57, "c": 9.261}, "sites": [["Ga", "2a", 0, 0, 0], ["Ru", "2a", 0, 0, 0.3334], ["Sb", "2a", 0, 0, 0.6668], ["O", "4c", 0.1922, 0.1922, 0.1643], ["O", "4c", 0.1949, 0.1949, 0.4994], ["O", "4c", 0.1956, 0.1956, 0.8336]], "relaxed_in": "r²SCAN", "starting_structure": "a calculated one from the Alexandria database"}, "ground_state": {"method": "r²SCAN", "program": "dft", "energy_above_hull_meV_per_atom": 8, "magnetic_order": "antiferromagnetic"}, "notes_on_the_results": {"notes": ["The gap of these bands, 0.83 eV, is well under HSE06's, 2.33, so their edges may be other states than the real ones, or have other shapes.", "The magnetic cell is twice as large as the crystal's primitive cell. That folds the bands, so the next band can be the same one, brought from another wavevector.", "The remaining notes are on the crystal's structure and ground state.", "Without a U, the gap in r²SCAN of a compound with moments on an open d shell can be several times too narrow."]}, "run_times": {"this_property": ["r²SCAN single point with band energies, 6 runs (36 atoms, 100 k-points, spin-polarised): from 42 s (bands at 20 k-points) to 18 min (bands at 320 k-points) on 16 vCPUs (AMD EPYC), summing to 37 min.", "BoltzTraP2, band interpolation and Boltzmann transport (36 atoms, 14 bands, 361 irreducible k-points): 5 s on 4 vCPUs (AMD EPYC).", "Together these used 9.9 vCPU-hours."]}}